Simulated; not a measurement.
{"formula": "CaCoZn3", "space_group": "Cmcm", "property": "Bader charges", "method": {"name": "r²SCAN, with Bader's analysis of the density", "program": "our DFT code", "known_error": "In our tests on over 100 crystals, our DFT code's and VASP's mean charges of an element differed by 0.01 e in the median, and by about 0.3 e at most, in perchlorates, where our DFT code's match a calculation with all the electrons."}, "notes": ["Sites are numbered by element in the order of the structure's list, and are given only where an element's atoms differ by 0.05 e or more.", "A Bader charge is not an oxidation state: in a salt it's usually smaller, and in an alloy it also counts how the atoms share the space.", "Our own script averages the atoms' charges, and gives any maximum of the density on a bond between two like atoms of a non-metal or metalloid to those atoms.", "Electrons between the atoms, as in an electride, count as an atom's unless the density has a maximum there.", "The remaining notes are on the crystal's structure and ground state.", "r²SCAN puts the magnetic metals Cr, Fe and Co too low in energy beside many of their compounds, so one that has been made can seem unstable, most of all where that element is among its competing phases.", "r²SCAN can give a metal moments that are too large, or that the real one lacks, and can choose the wrong order."], "caution": "The crystal's structure or ground state is in some doubt; see the notes after the results.", "values": {"mean_charges_e": {"Ca": 1.34, "Co": -0.36, "Zn": -0.33}, "charges_of_unlike_sites_e": {"Zn1": -0.26, "Zn2": -0.36}, "mean_basin_volumes_Å3": {"Ca": 14.1, "Co": 15.6, "Zn": 18.4}}, "structure": {"cell": {"a": 5.924, "b": 11.663, "c": 4.907}, "sites": [["Ca", "4c", 0, 0.3916, 0.25], ["Co", "4a", 0, 0, 0], ["Zn", "4c", 0, 0.8115, 0.25], ["Zn", "8g", 0.2218, 0.1448, 0.25]], "relaxed_in": "r²SCAN", "starting_structure": "a calculated one from the Alexandria database"}, "ground_state": {"method": "r²SCAN", "program": "our DFT code", "energy_above_hull_meV_per_atom": 82, "magnetic_order": "antiferromagnetic", "kind_of_order_is_decided_in_this_method": false}, "notes_on_the_results": {"notes": ["The remaining notes are on the crystal's structure and ground state.", "The magnetic order is undecided, since the lowest states are too close to rank with confidence."]}, "run_times": {"this_property": ["Our DFT code, r²SCAN single point with Bader charges (20 atoms, 252 k-points, spin-polarised): 91 s on 16 vCPUs (AMD EPYC)."]}}